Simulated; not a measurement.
{"formula": "Mg4IrCu", "space_group": "I422", "property": "electric field gradients and quadrupole couplings", "method": {"name": "r²SCAN", "program": "dft", "known_error": "These runs use's own PAW data, which differ from the ground state's."}, "notes": ["The gradients are for atoms at rest. Vzz is the tensor's principal value of largest size. A coupling is the size of eQVzz/h, for the isotope's tabulated quadrupole moment Q (Stone, IAEA, INDC(NDS)-0833, 2021).", "Spin–orbit coupling is left out, which can move the gradients at and beside Ir. In our tests it moved some heavy elements' by next to nothing, and Bi's in Bi₂Se₃ by over half."], "caution": "Some of these results are doubtful; see the notes after them.", "structure": {"cell": {"a": 6.331, "c": 5.376}, "sites": [["Mg", "8j", 0.1774, 0.6774, 0.25], ["Ir", "2a", 0, 0, 0], ["Cu", "2b", 0, 0, 0.5]], "relaxed_in": "r²SCAN", "starting_structure": "a guess, made by putting other elements into another crystal's structure, and relaxing or resizing it with learned potentials"}, "values": {"sites": {"Mg": {"Vzz_1e21_V_per_m2": -3.39, "asymmetry": 0.31, "isotope": "25Mg", "quadrupole_coupling_size_MHz": 16.3, "highest_NQR_line_MHz": 4.8}, "Ir": {"Vzz_1e21_V_per_m2": -22.1, "asymmetry": 0.0, "Vzz_axis": "along c (towards a neighbouring Cu)", "isotope": "191Ir", "quadrupole_coupling_size_MHz": 436, "highest_NQR_line_MHz": 218}, "Cu": {"Vzz_1e21_V_per_m2": -11.2, "asymmetry": 0.0, "isotope": "63Cu", "quadrupole_coupling_size_MHz": 59.4, "highest_NQR_line_MHz": 29.7}}}, "ground_state": {"method": "r²SCAN", "program": "dft", "energy_above_hull_meV_per_atom": 0, "magnetic_order": "none"}, "notes_on_the_results": {"notes": ["By Löwdin's projections in the DFT code, Ir's d orbitals hold 8.77 electrons, and dxy + dx²−y² − (dxz + dyz)/2 − dz² is +0.12, with z along the axis of Vzz. These counts move charge from anions to cations, so they compare only between sites with like neighbours, and to about 0.03 electron. A positive imbalance makes Vzz more positive, but uneven p orbitals, which aren't counted, often outweigh it.", "The gradient at Ir is less sure than the known error says.", "At Mg and Cu, a coarser mesh of k-points may change the gradient by up to a quarter, or by 0.04 × 10²¹ V/m² where it is small."]}, "run_times": {"this_property": ["r²SCAN single point with electric field gradients (6 atoms, 16×16×16 k-mesh): 59 s on 4 vCPUs (Intel Xeon).", "r²SCAN single point with electric field gradients on a coarser k-mesh as a check (6 atoms, 12×12×12 k-mesh): 47 s on 4 vCPUs (Intel Xeon).", "r²SCAN single point (6 atoms, 768 k-points): 20 s on 4 vCPUs (AMD EPYC).", "Together these used 8.4 vCPU-minutes."]}}